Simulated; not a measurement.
{"material": "amorphous SiO₂/largely crystalline HfO₂ with an oxide layer of 75% Lu and 25% Sn", "family": "dipole layers between amorphous silica and largely crystalline hafnia", "design": {"dopant": "Sn", "codopant": "Lu", "share": 75}, "added_cations_1e14_per_cm2": {"Lu": 5.44, "Sn": 1.81}, "method": "Learned potentials made this structure. NEP89 quenched the two films, and PET-MAD relaxed them, and then, with every mass set to 25 u, melted the middle of the stack at 5000 K, held it at 3200 K for 4.5 ps, cooled it to 1400 K in 9 ps and then to 100 K, and relaxed it. r²SCAN at 500 eV (PAW, Γ point, dipole correction) then relaxed it for up to 12 steps, towards 0.12 eV/Å. Atoms tagged 0 stayed where the potentials put them, and those tagged 2 moved as one body. The undoped stacks' and crystalline oxides' values were calculated beforehand in the DFT code, with the same PAW files. A threshold shift is the vacuum step of a blank, which is the same stack with a layer of HfO₂, less this stack's.", "check_against_measurements": "This method missed its check: for six elements, differences between mean shifts were 0.32 V off, where 0.25 was allowed and predicting no change gives 0.44. That supports a large change's direction, and not its size. The other quantities are unchecked. No measured shift was compared for Lu. No measured shift was compared for Sn.", "limits": "There is no silicon channel, gate metal or fixed charge, and the layer was put at the interface by hand. The potentials have no explicit long-range electrostatics. PET-MAD's energies favour large dipoles more than r²SCAN's do, so it probably exaggerates differences between layers. The slab's free faces can set its gap. The melt's height is fixed by an assumed volume for each oxide, which the added thickness mostly repeats.", "note": "This is one small glass. Its step scatters from glass to glass by 0.6 to 1.2 V, depending on the layer, so only the mean of many is a prediction. A state's shares are as the DFT code divides it among the atoms, and another division would give other shares.", "zero_of_the_shifts": "The blank only adds HfO₂ to HfO₂, which should shift nothing, yet its vacuum step lies 0.26 ± 0.05 V from that of the stack with no layer, for an unknown cause. So the zero of these shifts is unsure by about that much, and those from the blank were mostly more negative than the measured ones.", "threshold_shift_of_all_cells_V": {"mean": -0.332, "standard_error": 0.072, "cells": 120, "mean_from_the_stack_with_no_layer": -0.061}, "r2SCAN": {"vacuum_step_hafnia_less_silica_eV": -0.854, "slab_gap_eV": 3.941, "highest_filled_state_shares": {"O": 0.91, "Si": 0.0, "Hf": 0.01, "Lu": 0.07, "Sn": 0.01}, "lowest_empty_state_shares": {"O": 0.53, "Si": 0.02, "Hf": 0.23, "Lu": 0.06, "Sn": 0.16}, "threshold_shift_V": -0.511, "largest_force_left_eV_per_angstrom": 0.073, "dopants": {"Lu": {"effective_coordination_number": 4.89, "oxygen_bond_angstrom": 2.203, "share_of_its_oxygens_on_Si": 0.48, "share_of_its_oxygens_on_Hf": 0.48}, "Sn": {"effective_coordination_number": 5.91, "oxygen_bond_angstrom": 2.075, "share_of_its_oxygens_on_Si": 0.25, "share_of_its_oxygens_on_Hf": 0.5}}, "Si_O_Si_bridges": 42, "oxygens_on_one_Si": 13, "O_O_bonds": 0}, "structure_from_the_learned_potentials": {"cell_angstrom": [10.5, 10.5, 29.0], "elements": "O O O O O Si Si O Si Si Si Si O O O O O O Si O O O Si O Si Si O Si Si O O O O O O Si O O O O Si O O O O Si Si Si O O O Si Si Si O O O O O O O Si O O O Si O O Si Si O O Hf O O O Hf Hf O O O O Hf O O Hf O O Hf O Hf O O O Hf O O O O O Hf Hf O O O O O O O Hf O O O O O O O Hf Hf Hf Hf O O O O O Hf O O Hf Hf O O Hf Hf O O Hf Hf O Hf Hf O O O O Lu Lu O Sn Lu Lu O O Sn Lu O O O O O O O O Lu", "tags": "000111011101001011000011101100111010001100010100101011000010011110001111122112112121112111222211122221122222211211121122211122222212112112111221111111111111111111111", "positions_angstrom": [[0.65, 7.372, 8.63], [7.923, 1.244, 8.859], [8.606, 9.774, 5.846], [8.575, 7.532, 13.178], [2.999, 0.166, 10.912], [7.826, 6.858, 10.025], [7.054, 9.508, 6.288], [5.218, 10.052, 12.088], [8.067, 2.836, 9.259], [5.311, 6.705, 11.708], [3.577, 5.791, 7.221], [1.949, 4.374, 15.198], [9.646, 9.429, 8.153], [1.666, 3.479, 5.294], [8.911, 8.077, 10.136], [0.365, 2.667, 7.392], [8.488, 5.061, 13.857], [3.906, 6.632, 10.894], [6.63, 6.561, 7.024], [2.725, 1.775, 6.915], [2.504, 6.864, 6.622], [7.392, 6.573, 8.468], [9.884, 2.223, 11.544], [0.491, 3.905, 15.689], [5.683, 3.6, 11.385], [6.426, 0.661, 8.596], [5.465, 0.532, 9.85], [9.02, 6.058, 12.669], [10.016, 9.482, 6.585], [9.395, 3.806, 5.521], [9.428, 2.879, 10.12], [8.482, 5.783, 11.088], [3.362, 4.096, 19.621], [0.58, 0.2, 6.402], [4.581, 2.183, 11.741], [1.262, 1.297, 7.405], [8.175, 3.65, 7.834], [7.003, 2.709, 5.595], [6.828, 3.274, 10.224], [5.821, 5.217, 11.974], [0.353, 3.848, 6.245], [1.536, 0.612, 8.834], [5.041, 6.431, 7.312], [8.288, 4.187, 16.592], [3.737, 4.37, 6.475], [1.109, 4.654, 12.378], [5.783, 1.675, 5.904], [3.136, 2.977, 5.91], [6.355, 3.133, 12.91], [4.432, 2.27, 5.177], [8.753, 1.596, 12.478], [7.929, 3.869, 6.247], [3.306, 5.239, 10.213], [1.485, 0.214, 10.386], [6.676, 9.743, 7.861], [6.801, 7.912, 6.119], [5.627, 1.62, 7.538], [6.175, 0.134, 5.462], [0.003, 3.484, 12.374], [0.434, 5.36, 6.862], [0.163, 8.031, 6.169], [10.27, 8.536, 9.343], [0.706, 9.28, 10.423], [4.434, 4.111, 10.311], [2.137, 5.954, 15.431], [0.928, 6.899, 7.075], [2.892, 5.455, 8.652], [7.207, 5.324, 6.137], [4.519, 0.67, 11.152], [9.983, 0.341, 16.334], [1.934, 4.858, 11.012], [2.671, 8.717, 14.092], [8.486, 0.374, 19.42], [1.498, 0.074, 21.81], [10.242, 8.179, 23.82], [8.431, 6.418, 18.162], [10.064, 3.045, 17.295], [3.245, 1.49, 22.294], [1.424, 6.441, 18.301], [10.26, 1.082, 20.133], [6.746, 0.121, 23.765], [8.782, 10.032, 17.045], [10.243, 6.739, 22.297], [3.171, 6.5, 20.197], [3.217, 1.446, 20.213], [8.429, 5.171, 19.775], [4.993, 7.854, 22.007], [8.239, 1.993, 18.135], [1.604, 0.424, 19.411], [0.569, 9.938, 15.529], [4.994, 9.327, 23.395], [8.505, 5.325, 21.811], [3.244, 0.121, 23.767], [8.491, 7.851, 22.009], [6.689, 3.138, 17.458], [3.507, 9.53, 19.486], [3.745, 0.795, 14.209], [6.74, 8.18, 23.823], [4.994, 2.605, 22.003], [6.746, 5.37, 23.766], [4.994, 4.076, 23.394], [1.438, 4.976, 19.633], [2.758, 1.051, 17.733], [10.247, 5.37, 23.77], [3.244, 5.372, 23.768], [3.245, 8.181, 23.821], [8.505, 0.074, 21.811], [1.496, 5.324, 21.811], [10.246, 0.119, 23.768], [10.174, 7.662, 18.448], [10.2, 6.471, 20.164], [8.494, 2.602, 22.008], [6.747, 6.582, 20.176], [4.666, 9.57, 15.941], [3.18, 3.39, 15.746], [1.494, 7.852, 22.01], [8.628, 8.808, 19.291], [6.864, 7.858, 18.501], [3.243, 6.741, 22.296], [6.742, 6.741, 22.297], [1.494, 9.326, 23.396], [1.03, 9.039, 19.016], [6.691, 9.842, 14.172], [9.961, 4.07, 19.172], [4.999, 0.078, 21.81], [10.246, 2.929, 23.818], [8.495, 9.325, 23.396], [6.742, 2.931, 23.819], [1.497, 2.602, 22.006], [1.497, 4.075, 23.395], [3.007, 7.842, 18.645], [3.246, 2.93, 23.82], [6.269, 9.783, 18.482], [4.995, 5.331, 19.558], [6.743, 1.492, 22.295], [6.778, 4.125, 19.387], [1.497, 3.513, 18.118], [8.498, 4.076, 23.395], [4.96, 0.46, 19.628], [6.806, 1.129, 20.244], [1.412, 7.774, 15.314], [10.246, 1.489, 22.294], [4.995, 5.326, 21.809], [4.913, 7.079, 18.41], [9.409, 1.683, 15.589], [0.266, 1.084, 17.609], [6.714, 10.036, 16.243], [4.672, 2.602, 14.15], [6.5, 7.485, 10.784], [4.579, 9.387, 13.916], [2.718, 10.495, 15.923], [7.267, 9.006, 12.429], [5.421, 7.657, 13.024], [2.178, 4.231, 13.552], [3.44, 2.993, 17.852], [8.38, 6.286, 15.836], [4.99, 4.4, 17.628], [2.438, 8.441, 16.799], [0.195, 5.985, 12.704], [10.14, 7.337, 16.347], [6.341, 2.341, 15.556], [7.039, 7.841, 16.511], [0.637, 1.238, 11.265], [5.178, 1.862, 18.156], [8.124, 2.879, 14.131]]}, "structure_after_r2SCAN": {"cell_angstrom": [10.5, 10.5, 29.0], "elements": "O O O O O Si Si O Si Si Si Si O O O O O O Si O O O Si O Si Si O Si Si O O O O O O Si O O O O Si O O O O Si Si Si O O O Si Si Si O O O O O O O Si O O O Si O O Si Si O O Hf O O O Hf Hf O O O O Hf O O Hf O O Hf O Hf O O O Hf O O O O O Hf Hf O O O O O O O Hf O O O O O O O Hf Hf Hf Hf O O O O O Hf O O Hf Hf O O Hf Hf O O Hf Hf O Hf Hf O O O O Lu Lu O Sn Lu Lu O O Sn Lu O O O O O O O O Lu", "tags": "000111011101001011000011101100111010001100010100101011000010011110001111122112112121112111222211122221122222211211121122211122222212112112111221111111111111111111111", "positions_angstrom": [[0.65, 7.372, 8.63], [7.923, 1.244, 8.859], [8.606, 9.774, 5.846], [8.579, 7.52, 13.072], [2.991, 0.103, 10.896], [7.834, 6.896, 9.997], [7.054, 9.508, 6.288], [5.221, 9.844, 11.964], [8.055, 2.832, 9.235], [5.366, 6.699, 11.619], [3.577, 5.791, 7.221], [1.858, 4.194, 15.009], [9.646, 9.429, 8.153], [1.666, 3.479, 5.294], [8.906, 8.126, 10.124], [0.365, 2.667, 7.392], [8.426, 5.02, 13.644], [3.922, 6.608, 10.867], [6.63, 6.561, 7.024], [2.725, 1.775, 6.915], [2.504, 6.864, 6.622], [7.392, 6.573, 8.468], [9.848, 2.202, 11.464], [0.386, 3.702, 15.436], [5.666, 3.605, 11.321], [6.426, 0.661, 8.596], [5.448, 0.448, 9.806], [9.026, 6.053, 12.551], [10.016, 9.482, 6.585], [9.395, 3.806, 5.521], [9.436, 2.889, 10.048], [8.575, 5.798, 10.963], [3.22, 3.985, 19.304], [0.58, 0.2, 6.402], [4.676, 2.033, 11.705], [1.262, 1.297, 7.405], [8.175, 3.65, 7.834], [7.003, 2.709, 5.595], [6.774, 3.219, 10.152], [6.007, 5.25, 11.625], [0.353, 3.848, 6.245], [1.536, 0.612, 8.834], [5.041, 6.431, 7.312], [8.137, 3.98, 16.215], [3.737, 4.37, 6.475], [1.051, 4.616, 12.287], [5.783, 1.675, 5.904], [3.136, 2.977, 5.91], [6.228, 3.273, 12.893], [4.432, 2.27, 5.177], [8.659, 1.541, 12.307], [7.929, 3.869, 6.247], [3.259, 5.238, 10.218], [1.484, 0.206, 10.383], [6.676, 9.743, 7.861], [6.801, 7.912, 6.119], [5.627, 1.62, 7.538], [6.175, 0.134, 5.462], [-0.104, 3.491, 12.295], [0.434, 5.36, 6.862], [0.163, 8.031, 6.169], [10.277, 8.541, 9.339], [0.698, 9.28, 10.429], [4.275, 4.018, 10.431], [2.068, 5.767, 15.25], [0.928, 6.899, 7.075], [2.892, 5.455, 8.652], [7.207, 5.324, 6.137], [4.528, 0.538, 11.121], [9.884, 0.128, 15.976], [1.823, 4.916, 10.917], [2.685, 8.513, 13.848], [8.282, 0.173, 19.168], [1.335, -0.04, 21.46], [10.079, 8.066, 23.471], [8.282, 6.297, 17.784], [9.945, 2.832, 17.025], [3.082, 1.377, 21.944], [1.273, 6.291, 17.974], [10.093, 0.944, 19.757], [6.584, 0.007, 23.415], [8.724, 9.799, 16.73], [10.08, 6.625, 21.947], [3.021, 6.368, 19.85], [3.069, 1.335, 19.865], [8.291, 5.106, 19.433], [4.831, 7.74, 21.657], [8.085, 1.761, 17.795], [1.445, 0.274, 19.084], [0.446, 9.755, 15.108], [4.832, 9.213, 23.046], [8.343, 5.212, 21.461], [3.082, 0.008, 23.417], [8.328, 7.738, 21.659], [6.579, 3.028, 17.218], [3.372, 9.35, 19.212], [3.668, 0.603, 13.934], [6.578, 8.066, 23.473], [4.831, 2.491, 21.654], [6.583, 5.256, 23.416], [4.832, 3.963, 23.044], [1.283, 4.848, 19.308], [2.703, 0.833, 17.463], [10.084, 5.257, 23.421], [3.082, 5.258, 23.418], [3.082, 8.068, 23.471], [8.343, -0.04, 21.461], [1.334, 5.21, 21.462], [10.084, 0.006, 23.418], [10.027, 7.559, 18.078], [10.042, 6.357, 19.816], [8.332, 2.489, 21.658], [6.592, 6.472, 19.816], [4.618, 9.535, 15.786], [3.046, 3.167, 15.552], [1.331, 7.738, 21.66], [8.486, 8.638, 18.989], [6.701, 7.753, 18.087], [3.08, 6.628, 21.946], [6.579, 6.627, 21.947], [1.332, 9.213, 23.046], [0.894, 8.905, 18.663], [6.698, 9.821, 14.039], [9.779, 3.956, 18.806], [4.836, -0.036, 21.46], [10.084, 2.816, 23.468], [8.332, 9.212, 23.046], [6.58, 2.817, 23.47], [1.334, 2.488, 21.657], [1.334, 3.962, 23.046], [2.856, 7.705, 18.296], [3.084, 2.816, 23.47], [6.222, 9.701, 18.22], [4.853, 5.229, 19.216], [6.581, 1.379, 21.945], [6.662, 4.005, 19.079], [1.352, 3.264, 17.903], [8.335, 3.962, 23.045], [4.79, 0.3, 19.306], [6.623, 1.035, 19.924], [1.322, 7.572, 14.946], [10.083, 1.375, 21.944], [4.833, 5.213, 21.46], [4.761, 6.946, 18.046], [9.245, 1.468, 15.284], [0.229, 0.897, 17.194], [6.621, 10.304, 16.054], [4.553, 2.436, 13.979], [6.531, 7.573, 10.745], [4.598, 9.191, 13.802], [2.569, 10.333, 15.613], [7.391, 9.118, 12.3], [5.446, 7.481, 13.028], [2.146, 4.076, 13.372], [3.315, 2.787, 17.629], [8.232, 6.247, 15.528], [4.855, 4.236, 17.334], [2.288, 8.298, 16.46], [0.207, 5.977, 12.719], [10.053, 7.201, 16.009], [6.251, 2.057, 15.352], [6.886, 7.754, 16.155], [0.635, 1.243, 11.254], [5.079, 1.696, 17.833], [8.033, 2.851, 14.018]]}, "run_times": ["melt and quench of 2 cells with the learned potential PET-MAD, 64 runs (165 atoms): 3,863 to 7,156 s each on 4 vCPUs (AMD EPYC).", "r²SCAN relaxation, 128 runs (165 atoms): 141 to 1,082 s each on 16 vCPUs (AMD EPYC, Intel Xeon).", "HSE06 single point, 4 runs (165 atoms): 471 to 678 s each on 16 vCPUs (AMD EPYC)."]}